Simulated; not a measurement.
{"formula": "CsKSnF6", "space_group": "P312", "property": "electric field gradients and quadrupole couplings", "method": {"name": "r²SCAN", "program": "dft", "known_error": "In our tests on 74 crystals, 83 quadrupole couplings of various elements lay typically 10% from the measured ones, and within 25% four times in five, though small ones can be far off."}, "notes": ["The gradients are for atoms at rest. Vzz is the tensor's principal value of largest size. A coupling is the size of eQVzz/h, for the isotope's tabulated quadrupole moment Q (Stone, IAEA, INDC(NDS)-0833, 2021).", "Spin–orbit coupling is left out, which can move the gradients at and beside Sn. In our tests it moved some heavy elements' by next to nothing, and Bi's in Bi₂Se₃ by over half.", "The remaining notes are on the crystal's structure and ground state.", "The gap of a halide in r²SCAN is typically 25 to 35% too narrow, by our tests."], "values": {"sites": {"Cs": {"Vzz_1e21_V_per_m2": -0.7, "asymmetry": 0.0, "isotope": "133Cs", "quadrupole_coupling_size_MHz": 0.058, "highest_NQR_line_MHz": 0.012}, "K": {"Vzz_1e21_V_per_m2": 2.41, "asymmetry": 0.0, "Vzz_axis": "along c", "isotope": "39K", "quadrupole_coupling_size_MHz": 3.51, "highest_NQR_line_MHz": 1.75}, "Sn": {"Vzz_1e21_V_per_m2": 1.79, "asymmetry": 0.0}, "F": {"Vzz_1e21_V_per_m2": 10.8, "asymmetry": 0.05}}}, "structure": {"cell": {"a": 6.386, "c": 5.819}, "sites": [["Cs", "1a", 0, 0, 0], ["K", "1d", "1/3", "2/3", 0.5], ["Sn", "1f", "2/3", "1/3", 0.5], ["F", "6l", 0.4143, 0.0741, 0.6918]], "relaxed_in": "r²SCAN", "starting_structure": "a calculated one from the Alexandria database"}, "ground_state": {"method": "r²SCAN", "program": "dft", "energy_above_hull_meV_per_atom": 37, "magnetic_order": "none"}, "run_times": {"this_property": ["r²SCAN single point with electric field gradients (9 atoms, 252 k-points): 15 s on 4 vCPUs (Intel Xeon)."]}}